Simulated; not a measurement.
{"formula": "Cu6GaO8", "space_group": "Fm-3m", "property": "optical response and colour of a metal", "method": {"name": "r²SCAN", "program": "dft", "known_error": "In our tests on 21 metals, its reflectance near 633 nm missed the measured one by 4 percentage points in the median, but by 19 to 28 in copper, TiN and AuAl₂, and in an earlier test by 38 in VN."}, "notes": ["The spectrum is that of independent particles, without local fields or spin–orbit coupling. The free electrons' damping isn't calculated, but taken as 0.1 eV. The transitions between bands are smeared by 0.1 eV, and their lifetimes, which would smooth peaks and dips, are left out.", "A reflectance is a flat surface's at normal incidence, and the colour is that of its mirror reflection in daylight. They and ε are means over polarisations. The film is free-standing and has that mean ε, and the sunlight is AM1.5G. The sphere is far smaller than the wavelength, and a value for a range is a mean over photon energy. The dip is the lowest clear local minimum from 390 to 750 nm, and its place is only rough.", "The remaining notes are on the crystal's structure and ground state.", "Without a U, r²SCAN can turn an insulating oxide or halide with moments into a metal.", "r²SCAN can give a metal moments that are too large, or that the real one lacks, and can choose the wrong order."], "caution": "Some of these results are doubtful; see the notes after them.", "values": {"unscreened_plasma_energy_of_free_electrons_eV": null, "lowest_plasmon_eV": null, "interband_onset_eV": null, "reflectance_percent": {"450 nm": 26, "550 nm": 21, "633 nm": 17, "650 nm": 19}, "permittivity_at_633_nm": {"ε1": 3.3, "ε2": 3.0}, "dip_in_reflectance": {"wavelength_nm": 610, "reflectance_percent": 16}, "interband_ε2": {"0.5 eV": 12, "0.75 eV": 14, "1 eV": 9.4, "1.25 eV": 6.4, "1.5 eV": 5.4, "2 eV": 2.7, "3 eV": 6.3, "5 eV": 2.9}, "colour_CIELAB": {"L*": 52, "a*": -3, "b*": -11, "C*": 12}, "sunlight_absorbed_by_an_opaque_piece_percent": 73, "daylight_through_a_10_nm_film_percent": 69, "width_of_hyperbolic_range_eV": null, "absorption_of_a_small_sphere_in_water_um2_per_um3": {"400 to 700 nm": 14, "700 to 1350 nm": 10}, "mean_interband_ε2_from_800_to_2500_nm": 9.6}, "structure": {"cell": {"a": 9.011}, "sites": [["Cu", "24d", 0, 0.25, 0.25], ["Ga", "4a", 0, 0, 0], ["O", "32f", 0.1386, 0.1386, 0.1386]], "relaxed_in": "r²SCAN", "starting_structure": "a calculated one, made by putting other elements into a structure from the Materials Project or the Crystallography Open Database and relaxing it with the learned potential PET-OMat"}, "ground_state": {"method": "r²SCAN", "program": "dft", "energy_above_hull_meV_per_atom": 68, "magnetic_order": "ferrimagnetic", "kind_of_order_is_decided_in_this_method": false}, "notes_on_the_results": {"notes": ["In this method it is a semimetal, whose few free carriers depend on how the Fermi level is smeared. Their plasma energy comes out about 0.6 eV (0.8 at 47° from b, 0.5 at 45° from c and 0.2 at 14° from a), which is too rough to count as a value, and the plasmon gets none either.", "Up to 8 eV, the mean ε₂ of the transitions between bands has local peaks of 14 at 0.7 eV, 6.4 at 3.0 eV and 4.8 at 5.9 eV. It is already over 1 at 0.3 eV, the lowest energy that is looked at, so no onset is given.", "At 633 nm, depending on the polarisation, the reflectance runs from 16 to 18%, a contrast of 2 points.", "Between 0.5 and 5 eV, a small sphere of it in water absorbs with its most prominent peak at 3.52 eV, where its cross-section for each volume is 44 μm² per μm³ and ε is 0.41 + 4.1i for the polarisation that absorbs most. The sphere's plasmon needs ε₁ near −3.5 and a small ε₂.", "From 0.95 eV to 1.07 eV, ε₁ is negative for one polarisation and positive for another. But to count as hyperbolic it has to be larger in size than ε₂ in both, and no such range is 0.05 eV wide. Within that stretch it comes nearest at 1.00 eV, where ε is −0.43 + 11i at 45° from c and 7.7 + 11i nearly perpendicular to the bc plane.", "r²SCAN puts the filled d bands of Cu too high, so any transitions from them begin too low, in a true metal by some tenths of an eV. These are the figures of the magnetic order that is given, and can change much with that order. The plasma energy and colour can be far off if the moments are false. Its magnetic order, with its orbitals, has less symmetry than the structure, and so adds to any difference between polarisations. Domains, or warmth, would average that part out.", "The order of its spins splits polarisations that the structure makes alike, so its contrast between polarisations and any hyperbolic range may owe something to that order, and aren't given as values.", "The remaining notes are on the crystal's structure and ground state.", "The magnetic order is undecided, since most of the net moment is that of Cu spins, alone or in chains or layers, on which the other spins' couplings largely cancel, and no order was obtained that differs only in that these alternate.", "In its magnetic order, a distortion strains the crystal by up to 2.1% and shifts atoms by up to 0.08 Å, which is averaged out in the structure that is given."]}, "run_times": {"this_property": ["r²SCAN single point with independent-particle optics (15 atoms, 8×8×8 k-mesh, 59 empty bands, spin-polarised): 67 min on 16 vCPUs (AMD EPYC)."]}}